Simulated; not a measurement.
{"formula": "In2ZrF11", "space_group": "Ibam", "property": "dielectric response", "method": {"name": "r²SCAN finite displacements for the vibrations and the Born charges, by forces and Berry phases, and HSE06 perturbation theory for the electronic permittivity, at 0 K, in its magnetic order", "program": "dft", "known_error": "In our tests of this method on magnetic insulators in which HSE06 gave a value, most of them with a U, the electronic permittivity was typically 5% from the measured one (12 crystals, whose mean errors reached 10%), and the static one typically 7% (15, many measured at room temperature, whose mean errors reached 21%)."}, "notes": ["Perturbation theory here doesn't take r²SCAN with spin, so the electronic permittivity is HSE06's, on the same structure.", "The indices and the reflectance, at normal incidence, hold well below the gap and above the vibrations, and the polarisability is by Clausius and Mossotti's relation. A single permittivity is a mean over directions, and the single index and the reflectance follow from the mean electronic permittivity. The principal indices are listed lowest first, and the birefringence is their spread.", "Tensors have x along a and y in the plane of a and b, and a Born tensor is that of the atom at its site's listed position, with a row for each direction of the field. An element's sites are numbered in the structure's order.", "The listed frequencies are harmonic, at Γ and transverse, with each degenerate set given once, and a negative one is imaginary. Stability away from Γ wasn't calculated.", "The remaining notes are on the crystal's structure and ground state.", "Where the moments lie on non-metals, the gap in r²SCAN can be far narrower than a hybrid functional's.", "r²SCAN can choose the wrong magnetic order, or give one to a crystal that really has none."], "caution": "Some of these results are doubtful; see the notes after them.", "values": {"static_permittivity": null, "electronic_permittivity": 2.57, "ionic_permittivity": null, "refractive_index": 1.6, "principal_refractive_indices": [1.479, 1.538, 1.78], "birefringence": 0.301, "reflectance_below_the_gap": 0.054, "electronic_polarisability_Å3_per_formula_unit": 16.2, "static_permittivity_tensor": null, "electronic_permittivity_tensor": [[2.37, 0, 0], [0, 3.17, 0], [0, 0, 2.19]], "born_charges_e": [{"site": "In", "mean": 3.56, "tensor": [[3.68, 0.13, 0], [-1.51, 3.76, 0], [0, 0, 3.23]]}, {"site": "Zr", "mean": 5.18, "tensor": [[4.66, 0, 0], [0, 5.7, 0], [0, 0, 5.18]]}, {"site": "F1", "mean": 0.3, "tensor": [[-0.36, -1.23, 0], [-1.34, 1.56, 0], [0, 0, -0.3]]}, {"site": "F2", "mean": -1.3, "tensor": [[-1.53, -0.6, 0], [-0.52, -1.9, 0], [0, 0, -0.47]]}, {"site": "F3", "mean": -1.26, "tensor": [[-0.88, -0.56, 0.45], [-0.2, -1.61, 0.69], [0.33, 0.77, -1.29]]}, {"site": "F4", "mean": -1.24, "tensor": [[-1.27, -0.32, -0.48], [-0.52, -1.14, -0.62], [-0.69, -0.45, -1.31]]}], "infrared_active_frequencies_cm-1": [31, 74, 85, 97, 122, 139, 152, 161, 171, 186, 192, 208, 212, 224, 237, 254, 260, 269, 280, 297, 298, 307, 322, 329, 340, 384, 436, 465, 469, 479, 489, 544, 575], "permittivity_that_each_adds": null, "other_optical_frequencies_cm-1": [-41, 20, 51, 71, 79, 85, 90, 94, 106, 110, 118, 139, 142, 153, 158, 170, 170, 179, 195, 197, 210, 221, 239, 250, 251, 263, 271, 296, 298, 300, 311, 313, 324, 336, 336, 339, 387, 406, 416, 438, 441, 460, 478, 481, 500, 561, 595, 621], "highest_polar_longitudinal_frequency_cm-1": 631}, "structure": {"cell": {"a": 7.8, "b": 9.807, "c": 10.315}, "sites": [["In", "8j", 0.1659, 0.3049, 0], ["Zr", "4a", 0, 0, 0.25], ["F", "4d", 0.5, 0, 0], ["F", "8j", 0.1066, 0.6899, 0], ["F", "16k", 0.0978, 0.1665, 0.1453], ["F", "16k", 0.2089, 0.0734, 0.364]], "relaxed_in": "r²SCAN", "starting_structure": "a calculated one from the Alexandria database"}, "ground_state": {"method": "r²SCAN", "program": "dft", "energy_above_hull_meV_per_atom": 81, "magnetic_order": "ferromagnetic", "kind_of_order_is_decided_in_this_method": false}, "notes_on_the_results": {"notes": ["The static permittivity is too unsure to count as a result. A vibration at Γ is imaginary, at 41i cm⁻¹, so in r²SCAN the crystal would distort, unless zero-point motion or heat holds it. The ions' response holds only at a minimum. Moving the atoms along the vibration at 41i cm⁻¹ would lower the space group to C2/c. As calculated, the static permittivity would be 7.32 along a, 16.3 along b and 7.36 along c, with a mean of 10.3.", "The lowest optical vibration's kinetic energy is 88% F, and the highest one's 100% F.", "By site, the lowest vibration's kinetic energy is 46% F3, 23% F2 and 19% F4.", "Where the gap without exact exchange is narrow or closed, as it is here, HSE06's electronic permittivity can be far off.", "The structure's symmetry forbids piezoelectricity.", "For comparison, the crystal was relaxed again and calculated wholly in PBEsol. Its volume there is 0.2% smaller. Its gap on the k-mesh is then 0.60 eV. That gives a mean electronic permittivity of 3.41 and no firm static one, with the lowest vibration at 43i cm⁻¹. That relaxation, and any run in PBEsol with phonons or Berry phases, count in this record's times, but not in its values.", "The remaining notes are on the crystal's structure and ground state.", "The magnetic order is undecided, since the lowest states are too close to rank with confidence."]}, "run_times": {"this_property": ["r²SCAN finite-difference Γ-point phonons with their ground state (28 atoms, 72 k-points, spin-polarised): 12 min on 16 vCPUs (Intel Xeon).", "r²SCAN single point with Berry-phase polarisation, 25 runs (28 atoms, 5×5×5 k-mesh, spin-polarised): 22 s to 2.1 min each on 16 vCPUs (Intel Xeon), summing to 37 min.", "HSE06 single point (28 atoms, 3×3×3 k-mesh, spin-polarised): 2.1 min on 16 vCPUs (Intel Xeon).", "HSE06 DFPT permittivity and Born charges with their ground state (28 atoms, 3×3×3 k-mesh, further k-points of its own for the field's response, spin-polarised): 13 min on 32 vCPUs (Intel Xeon).", "PBEsol single point (28 atoms, 3×3×3 k-mesh, spin-polarised): 29 s on 4 vCPUs (Intel Xeon).", "PBEsol single point, 2 runs (28 atoms, spin-polarised): 17 s (96 k-points) and 23 s (128 k-points) on 16 vCPUs (Intel Xeon).", "PBEsol relaxation (28 atoms, 45 k-points, spin-polarised, 6 steps): 16 s on 16 vCPUs (Intel Xeon).", "PBEsol single point with band energies, 2 runs (28 atoms, 96 k-points, spin-polarised): 27 s (bands at 26 k-points) and 49 s (bands at 75 k-points) on 16 vCPUs (Intel Xeon).", "PBEsol DFPT Γ-point phonons, permittivity and Born charges with their ground state (28 atoms, 96 k-points, further k-points of its own for the field's response, spin-polarised): 8.6 min on 16 vCPUs (Intel Xeon).", "Together these used 23 vCPU-hours."]}}